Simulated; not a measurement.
{"formula": "AgPb2IrO6", "space_group": "R3", "property": "magnetic ground state among collinear orders", "method": {"name": "r²SCAN", "program": "The DFT code, and the DFT code for spin–orbit coupling, in r²SCAN's locally collinear form", "known_error": "On oxides and halides that come out as metals without a U in our tests, it told rightly whether a magnet has a net moment or is an antiferromagnet in 25 of 44, and gave moments to 32 of 38 that have no magnetic order. Its competing phases and elements may have used any of our builds. Put on one zero, their energies agreed within 0.13 meV per atom in nine of ten, but about one magnetic run in fifty ended in another state."}, "notes": ["The moments are spins alone, and a site's is that within a sphere whose radius is about 0.4 of its atom's shortest bond. That holds only a third to three quarters of a 4d or 5d ion's spin.", "A label such as O1 counts that element's sites, in the structure's order.", "The values with spin–orbit coupling rest on a further run, with no atom moved and the spins started along c. All the others leave it out.", "Without a U, r²SCAN can turn an insulating oxide or halide with moments into a metal.", "The magnetic orders were compared without spin–orbit coupling, which is strong on Ir, and can change which is lowest.", "r²SCAN can give a metal moments that are too large, or that the real one lacks, and can choose the wrong order."], "caution": "Some of these results are doubtful; see the notes after them.", "values": {"magnetic_order": "antiferromagnetic", "kind_of_order_is_decided_in_this_method": true, "net_moment_μB_per_formula_unit": 0.0, "site_moments_μB": {"Ag": [0.05, -0.05], "Ir": [0.58, -0.58], "O1": [0.06, -0.06], "O2": [0.09, -0.09]}, "with_spin_orbit": {"sizes_of_spin_moments_μB": {"Ir": 0.34}}, "without_it_on_the_same_k_points": {"sizes_of_spin_moments_μB": {"Ir": 0.58}}, "list_of_orders": [{"order": "the ground state's order (spins opposed in none of the Ir–Ir pairs at 5.75 Å and all at 5.91 Å)", "energy_meV_per_magnetic_atom": -4.2}, {"order": "parallel spins (0.2 μB on Ir)", "energy_meV_per_magnetic_atom": 0}, {"order": "no moments", "energy_meV_per_magnetic_atom": 1.8}, {"order": "spins opposed in 2/3 of the Ir–Ir pairs at 5.75 Å and 2/3 at 5.91 Å (0.2 μB on Ir)", "energy_meV_per_magnetic_atom": 4.8}]}, "structure": {"cell": {"a": 5.741, "c": 14.878}, "sites": [["Ag", "3a", 0, 0, 0], ["Pb", "3a", 0, 0, 0.2214], ["Pb", "3a", 0, 0, 0.7417], ["Ir", "3a", 0, 0, 0.526], ["O", "9b", 0.0077, 0.7359, 0.6074], ["O", "9b", 0.0753, 0.3574, 0.1238]], "relaxed_in": "r²SCAN", "starting_structure": "a calculated one from the Alexandria database"}, "ground_state": {"method": "r²SCAN", "program": "The DFT code, and the DFT code for spin–orbit coupling, in r²SCAN's locally collinear form", "energy_above_hull_meV_per_atom": 67}, "notes_on_the_results": {"notes": ["By their coarse meshes of k-points, the list's energies can be several meV off.", "Spins are parallel out to 5.74 Å, and opposed in all of the Ir–Ir pairs at 5.96 Å and in all at 8.28 Å. The spins form alternating (001) layers, 5.0 Å apart.", "This is the lowest state found from 12 collinear starts. The list's distances and energies, per Ir, are from rougher runs with fewer k-points, on the structure relaxed from parallel spins. With the two compared states relaxed and with the full k-points, this state lies 21 meV per Ir below parallel spins.", "This order ends lower than in the list, after a relaxation that strains the crystal by up to 1.3%.", "Spin–orbit coupling takes the ground state's density of states at the Fermi level from 0.22 to 0.41 per eV per atom.", "The run with the coupling was started afresh, and also from larger moments. The starts ended within 0.1 meV per atom of each other, and the first is given.", "With spin–orbit coupling, Ir's spin density can point many ways within each atom, and r²SCAN has no unique form for that. The run with it takes the locally collinear form, which follows the spin's direction at each point. The gap and Ir's spin can depend strongly on that choice, and on the code. The projected form, which is the DFT code's default and takes only the spin along one axis, tends to give narrower gaps, and the multicollinear form wider ones. None is known to be the most accurate.", "The integral of the spin density's size, whatever its direction, is 0.92 μB per formula unit with the coupling and 1.53 without it."]}}